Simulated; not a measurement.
{"formula": "Tm6TeO12", "space_group": "R-3", "property": "relaxed structure and formation energy", "method": {"name": "r²SCAN", "program": "our DFT code", "known_error": "On compounds of trivalent lanthanides with 4f in the core in our tests, it missed measured volumes by 1.5% and five formation enthalpies by 0.1 eV per atom on average. Its competing phases and elements may have used any of our builds. Put on one zero, their energies agreed within 0.13 meV per atom in nine of ten, but about one magnetic run in fifty ended in another state."}, "notes": ["A learned potential took the relaxation's first steps, and DFT finished it. No distortion of lower symmetry was looked for, except any that an order of spins or orbitals brings, so the crystal may be unstable against one.", "The values with spin–orbit coupling rest on a further run, with no atom moved. All the others leave it out. In our tests on six compounds, our DFT code and VASP differed by 0.01 eV per atom on average in the coupling's effect on the formation energy.", "The hull is built from a list of measured and predicted phases of these elements, in the same method. Most of those were relaxed by a learned potential and then loosely by DFT, which in a few left the potential's cell as it was.", "A label such as O1 counts that element's sites, in the structure's order.", "Our list of phases has no other structure of this formula, so none was compared.", "Tm is calculated as trivalent, with its 4f electrons held in the core, so their moment and levels are left out. Its PAW file is pslibrary's, regenerated with an added f projector that was set by agreement with VASP.", "Holding 4f in the core leaves false steps in formation energy from one lanthanide to the next. In our tests against measurement, and relative to La₂O₃, the sesquioxides in plain r²SCAN are bound too weakly by 0.4 eV for each Pr, 0.25 for Nd and 0.1 for Sm, and too strongly by up to 0.1 for Tb to Er and 0.2 for Tm. Gd's and Lu's, with 4f in the valence, are 0.15 and 0.2 too weak on that scale. The steps are smaller in alloys. The energy above the hull mostly cancels these steps. A frozen 4f shell overstates the lanthanides' contraction. In our r²SCAN tests against measured cells, insulators' volumes were typically 2% too large with Pr or Nd and 1 to 2% too small with Dy to Tm, against 0.5% too large with Y, La or Lu. Tm's empty 4f level may really lie below the conduction band, and narrow the gap.", "The gap in r²SCAN is usually too narrow, unless a real 4f level lies inside it.", "Its values with spin–orbit coupling are our DFT code's without it, plus the changes that VASP finds in r²SCAN, since our DFT code can't add it with our PAW files that hold 4f electrons in the core."], "values": {"formation_energy_eV_per_atom": -3.505, "energy_above_hull_meV_per_atom": 0, "band_gap_eV": 3.65, "gap_is_direct": false, "least_direct_gap_eV": 3.82, "density_g_per_cm3": 9.06, "volume_Å3_per_atom": 12.87, "magnetic_order_without_4f_moments": "none", "formation_energy_with_spin_orbit_eV_per_atom": -3.492, "band_gap_with_spin_orbit_eV": 3.65, "least_direct_gap_with_spin_orbit_eV": 3.8, "dimensions_of_bonding": 3, "is_polar": false, "nearest_neighbours_Å": {"Te–O": 1.94, "Tm–O": 2.15}, "neighbours": {"Tm": "7 O at 2.15 to 2.64 Å", "Te": "6 O at 1.94 Å [TeO₆ octahedron, angles 86 to 94°]", "O1": "4 Tm at 2.15 to 2.24 Å", "O2": "1 Te at 1.94 Å and 3 Tm (1 at 2.32, 1 at 2.37 and 1 at 2.64 Å)"}, "shortest_distances_of_other_pairs_Å": {"Tm–Tm": 3.46}, "lowest_mixture_of_other_formulas": [{"formula": "Tm2O3", "space_group": "Ia-3", "share_of_atoms": 0.526, "formation_energy_eV_per_atom": -4.015, "structure_is_from": "the Materials Project"}, {"formula": "Tm2TeO6", "space_group": "P2_12_12_1", "share_of_atoms": 0.474, "formation_energy_eV_per_atom": -2.846, "structure_is_from": "the Materials Project"}], "energy_above_that_mixture_meV_per_atom": -44}, "structure": {"cell": {"a": 9.622, "c": 9.148}, "sites": [["Tm", "18f", 0.0401, 0.2528, 0.6428], ["Te", "3a", 0, 0, 0], ["O", "18f", 0.0311, 0.2227, 0.3999], ["O", "18f", 0.0392, 0.1871, 0.8873]], "relaxed_in": "r²SCAN", "before_relaxation": {"source": "a calculated one from the Open Quantum Materials Database", "space_group": "R-3", "cell": {"a": 9.641, "c": 9.167}, "sites": [["Tm", "18f", 0.0399, 0.2526, 0.6427], ["Te", "3a", 0, 0, 0], ["O", "18f", 0.031, 0.2225, 0.3999], ["O", "18f", 0.0387, 0.1882, 0.8867]]}}, "notes_on_the_results": {"notes": ["Through its 7 O, Tm shares edges with 8 Tm and 1 Te, and corners with 2 Tm and 1 Te. Through its 6 O, Te shares edges with 6 Tm, and corners with 6 Tm.", "The formation energy is relative to hcp Tm (taken without spin, though weak 5d moments would lower that metal by about 25 meV per atom in r²SCAN with 4f frozen), trigonal Te and O₂ molecules.", "The relaxed crystal is itself among the listed phases, one built by analogy with a form of Lu₆TeO₁₂.", "No moments survive from a start with parallel spins.", "The band gap is indirect, from a point near k = (0.47, −0.38, 0.25) to Γ. The least direct gap lies at Γ. Here k is in the reciprocal axes of the conventional cell.", "In VASP's r²SCAN, the gap with spin–orbit coupling is 3.63 eV, against 3.63 eV without it."]}, "run_times": {"relaxation_and_ground_state": ["The learned potential PET-OMat, first guess at the structure, which DFT may not use (19 atoms): 16 s on 4 vCPUs (Intel Xeon).", "Our DFT code, r²SCAN single point, 2 runs (19 atoms): 23 s (54 k-points, spin-polarised) and 30 s (160 k-points) on 4 vCPUs (Intel Xeon).", "Our DFT code, r²SCAN relaxation (19 atoms, 54 k-points, 5 steps): 11 s on 16 vCPUs (Intel Xeon).", "Our DFT code, r²SCAN single point with band energies (19 atoms, 54 k-points, bands at 63 k-points): 25 s on 16 vCPUs (Intel Xeon).", "Our DFT code, r²SCAN single point with band energies, 2 runs (19 atoms, 54 k-points): 23 s (bands at 18 k-points) and 27 s (bands at 15 k-points) on 4 vCPUs (Intel Xeon)."]}}